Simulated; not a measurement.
{"material": "amorphous SiO₂/largely crystalline HfO₂ with an oxide layer of 75% Eu and 25% Ga", "family": "dipole layers between amorphous silica and largely crystalline hafnia", "design": {"dopant": "Ga", "codopant": "Eu", "share": 75}, "added_cations_1e14_per_cm2": {"Eu": 5.44, "Ga": 1.81}, "method": "Learned potentials made this structure. NEP89 quenched the two films, and PET-MAD relaxed them, and then, with every mass set to 25 u, melted the middle of the stack at 5000 K, held it at 3200 K for 4.5 ps, cooled it to 1400 K in 9 ps and then to 100 K, and relaxed it. r²SCAN in VASP at 420 eV (PAW, Γ point, dipole correction) then relaxed it for up to 12 steps, towards 0.12 eV/Å. Atoms tagged 0 stayed where the potentials put them, and those tagged 2 moved as one body. A threshold shift is the vacuum step of a blank, which is the same stack with a layer of HfO₂, less this stack's. The learned potential is poor for open 4f shells, so it melted Y in place of Eu, and only the DFT relaxation tells the two apart. There Eu is trivalent, with its 4f electrons held in the core, so their levels are left out of the gap. Our DFT code has no PAW file of Eu, Gd or Yb with 4f in the core, so VASP calculated these cells. The undoped ones are our DFT code's.", "check_against_measurements": "This method missed its check: for six elements, differences between mean shifts were 0.32 V off, where 0.25 was allowed and predicting no change gives 0.44. That supports a large change's direction, and not its size. The other quantities are unchecked. No measured shift was compared for Eu. No measured shift was compared for Ga.", "limits": "There is no silicon channel, gate metal or fixed charge, and the layer was put at the interface by hand. The potentials have no explicit long-range electrostatics. PET-MAD's energies favour large dipoles more than r²SCAN's do, so it probably exaggerates differences between layers. The slab's free faces can set its gap. The melt's height is fixed by an assumed volume for each oxide, which the added thickness mostly repeats.", "note": "This is one small glass. Its step scatters from glass to glass by 0.6 to 1.2 V, depending on the layer, so only the mean of many is a prediction. A state's shares are of its weight inside VASP's PAW spheres, and another division would give other shares.", "zero_of_the_shifts": "The blank only adds HfO₂ to HfO₂, which should shift nothing, yet its vacuum step lies 0.26 ± 0.05 V from that of the stack with no layer, for an unknown cause. So the zero of these shifts is unsure by about that much, and those from the blank were mostly more negative than the measured ones.", "threshold_shift_of_all_cells_V": {"mean": -0.338, "standard_error": 0.074, "cells": 128, "mean_from_the_stack_with_no_layer": -0.073}, "r2SCAN": {"vacuum_step_hafnia_less_silica_eV": -0.356, "slab_gap_eV": 3.654, "highest_filled_state_shares": {"Si": 0.0, "O": 0.92, "Hf": 0.08, "Eu": 0.0, "Ga": 0.0}, "lowest_empty_state_shares": {"Si": 0.0, "O": 0.13, "Hf": 0.87, "Eu": 0.0, "Ga": 0.0}, "threshold_shift_V": -0.804, "largest_force_left_eV_per_angstrom": 0.163, "dopants": {"Eu": {"effective_coordination_number": 5.67, "oxygen_bond_angstrom": 2.313, "share_of_its_oxygens_on_Si": 0.37, "share_of_its_oxygens_on_Hf": 0.63}, "Ga": {"effective_coordination_number": 3.91, "oxygen_bond_angstrom": 1.844, "share_of_its_oxygens_on_Si": 0.75, "share_of_its_oxygens_on_Hf": 0.12}}, "Si_O_Si_bridges": 42, "oxygens_on_one_Si": 12, "O_O_bonds": 0}, "structure_from_the_learned_potentials": {"cell_angstrom": [10.5, 10.5, 29.0], "elements": "Si Si O O Si O Si O Si Si O O O O O O Si O O Si O O Si O O O O O Si O O O O Si O O Si Si O O Si O Si Si O O Si Si O O O O O O Si O O O O O O O Si O O Si O Si Si O O Si O O O O O O Hf O Hf O O O Hf O O O O O O O Hf O O Hf O O O Hf O Hf Hf Hf Hf O Hf O Hf Hf O Hf O O O O O Hf O O Hf Hf O O Hf Hf O O O O O O O O O Hf Hf O O O Hf O Hf Hf O Eu Ga Eu Eu O O O O O Eu O O O O Ga Eu O Eu O", "tags": "01010000111000011101111001001111111001100001110001010110001110011110111022211112211121111122122211112122122121122121211221212111121112221121111211111111111111111111", "positions_angstrom": [[4.026, 0.804, 6.129], [8.825, 4.686, 10.36], [7.85, 9.579, 5.283], [8.307, 9.152, 9.737], [6.425, 9.243, 6.041], [7.815, 1.216, 8.497], [9.622, 6.257, 5.958], [5.628, 2.714, 8.776], [3.59, 8.696, 9.547], [2.692, 2.413, 10.72], [2.553, 5.828, 12.223], [0.784, 2.546, 5.438], [5.471, 4.987, 5.489], [0.204, 5.222, 5.258], [9.85, 6.064, 7.577], [4.349, 7.671, 8.442], [6.945, 2.135, 9.565], [2.268, 9.594, 9.166], [6.724, 6.075, 7.55], [5.663, 6.696, 8.743], [10.164, 4.337, 9.537], [3.402, 3.727, 10.107], [2.526, 5.491, 13.862], [9.876, 7.841, 5.611], [8.093, 5.905, 5.449], [3.977, 10.224, 15.49], [2.8, 4.302, 5.377], [1.184, 4.244, 7.451], [7.883, 7.698, 10.38], [6.436, 1.137, 10.763], [1.528, 6.076, 9.44], [1.886, 1.761, 9.484], [4.99, 10.315, 12.728], [4.627, 3.985, 9.085], [5.253, 5.381, 9.638], [3.598, 0.368, 7.662], [8.024, 10.09, 8.406], [1.789, 6.681, 10.973], [6.33, 7.539, 9.954], [4.524, 2.376, 5.973], [1.084, 0.961, 5.741], [5.212, 10.276, 5.657], [9.383, 9.387, 5.853], [9.941, 0.618, 14.54], [6.01, 1.875, 14.266], [3.853, 1.44, 11.178], [1.238, 4.073, 5.839], [2.177, 0.593, 8.451], [4.113, 4.438, 7.63], [8.49, 1.285, 14.002], [6.049, 7.687, 5.642], [3.032, 7.723, 10.734], [2.629, 0.649, 5.26], [4.724, 9.692, 10.147], [7.159, 0.915, 14.906], [6.734, 9.429, 7.643], [9.28, 9.691, 7.458], [1.032, 0.646, 7.329], [7.858, 3.381, 10.08], [1.661, 2.645, 11.935], [0.385, 7.138, 11.556], [10.432, 10.447, 5.16], [4.257, 4.004, 6.072], [9.572, 0.104, 16.059], [9.005, 4.796, 11.99], [1.692, 2.597, 13.563], [4.189, 1.434, 17.465], [0.467, 5.274, 8.471], [5.046, 0.354, 11.226], [7.994, 7.633, 11.98], [0.006, 9.791, 13.879], [6.55, 6.152, 5.956], [5.676, 10.001, 23.028], [8.141, 8.582, 21.686], [3.126, 10.125, 23.142], [8.962, 4.572, 18.325], [9.594, 10.144, 19.252], [6.513, 2.982, 18.81], [0.23, 5.134, 18.987], [0.149, 10.152, 23.185], [9.977, 1.578, 22.832], [3.996, 8.384, 17.192], [0.402, 8.445, 21.125], [9.651, 6.637, 14.316], [9.744, 4.916, 22.699], [9.146, 1.861, 18.176], [6.509, 7.196, 16.596], [4.247, 10.071, 19.16], [7.227, 1.362, 16.48], [0.438, 5.0, 21.072], [3.237, 6.782, 23.069], [8.166, 4.73, 21.515], [5.232, 1.498, 19.183], [0.741, 3.241, 22.978], [8.61, 6.608, 23.159], [6.897, 10.186, 21.459], [8.623, 3.704, 15.483], [4.987, 7.31, 14.51], [5.613, 5.104, 21.042], [0.104, 8.419, 18.91], [5.705, 1.526, 21.223], [5.302, 8.305, 18.874], [4.38, 8.464, 22.58], [2.07, 3.237, 21.453], [2.998, 10.232, 17.515], [2.893, 8.491, 21.166], [1.782, 10.188, 21.535], [3.06, 2.087, 14.159], [4.432, 1.278, 22.832], [8.158, 10.411, 17.779], [6.708, 4.928, 17.271], [9.803, 8.257, 22.737], [0.55, 6.668, 23.041], [5.617, 8.525, 20.92], [2.971, 5.029, 21.225], [6.725, 5.268, 14.119], [5.958, 1.968, 23.84], [5.326, 4.862, 18.965], [0.401, 1.376, 21.128], [8.828, 3.188, 23.541], [7.106, 6.556, 21.642], [7.901, 3.194, 17.286], [8.216, 1.098, 22.111], [1.226, 3.177, 19.424], [4.5, 5.165, 22.734], [5.536, 5.669, 15.599], [10.093, 6.476, 17.013], [4.053, 3.289, 19.402], [6.358, 9.455, 17.502], [3.657, 3.242, 22.903], [1.612, 10.116, 19.424], [6.822, 6.749, 19.422], [4.24, 6.579, 18.971], [5.729, 6.994, 23.016], [2.91, 1.373, 21.311], [1.864, 6.692, 21.471], [5.482, 8.816, 15.686], [9.446, 6.82, 19.501], [6.189, 4.521, 23.52], [4.14, 4.882, 17.008], [0.365, 1.286, 18.996], [1.563, 1.252, 17.389], [8.136, 6.534, 17.854], [7.018, 3.035, 22.601], [1.326, 4.696, 17.282], [10.391, 4.956, 15.493], [9.43, 6.636, 12.548], [7.463, 3.48, 13.252], [5.286, 5.874, 12.407], [0.417, 1.916, 14.279], [1.332, 8.697, 17.205], [1.915, 6.471, 14.991], [1.486, 4.181, 14.009], [8.46, 6.218, 9.878], [2.807, 3.118, 17.573], [1.515, 6.763, 19.284], [6.925, 9.847, 14.807], [5.95, 4.044, 11.941], [8.896, 8.51, 17.5], [4.383, 0.88, 14.107], [2.601, 6.663, 17.292], [4.03, 4.994, 14.118], [10.286, 8.387, 15.558], [6.951, 0.233, 19.503]]}, "structure_after_r2SCAN": {"cell_angstrom": [10.5, 10.5, 29.0], "elements": "Si Si O O Si O Si O Si Si O O O O O O Si O O Si O O Si O O O O O Si O O O O Si O O Si Si O O Si O Si Si O O Si Si O O O O O O Si O O O O O O O Si O O Si O Si Si O O Si O O O O O O Hf O Hf O O O Hf O O O O O O O Hf O O Hf O O O Hf O Hf Hf Hf Hf O Hf O Hf Hf O Hf O O O O O Hf O O Hf Hf O O Hf Hf O O O O O O O O O Hf Hf O O O Hf O Hf Hf O Eu Ga Eu Eu O O O O O Eu O O O O Ga Eu O Eu O", "tags": "01010000111000011101111001001111111001100001110001010110001110011110111022211112211121111122122211112122122121122121211221212111121112221121111211111111111111111111", "positions_angstrom": [[4.026, 0.804, 6.129], [8.854, 4.692, 10.317], [7.85, 9.579, 5.283], [8.307, 9.153, 9.728], [6.425, 9.243, 6.041], [7.815, 1.216, 8.497], [9.622, 6.257, 5.958], [5.628, 2.714, 8.776], [3.611, 8.703, 9.511], [2.713, 2.406, 10.692], [2.596, 5.782, 12.108], [0.784, 2.546, 5.438], [5.471, 4.987, 5.489], [0.204, 5.222, 5.258], [9.85, 6.064, 7.577], [4.371, 7.689, 8.396], [6.949, 2.14, 9.56], [2.278, 9.591, 9.153], [6.724, 6.075, 7.55], [5.669, 6.713, 8.725], [10.185, 4.313, 9.512], [3.364, 3.738, 10.06], [2.625, 5.503, 13.754], [9.876, 7.841, 5.611], [8.093, 5.905, 5.449], [4.136, 10.107, 15.392], [2.8, 4.302, 5.377], [1.184, 4.244, 7.451], [7.903, 7.699, 10.37], [6.486, 1.12, 10.751], [1.521, 6.104, 9.401], [1.865, 1.753, 9.484], [5.016, 10.306, 12.66], [4.629, 3.984, 9.091], [5.238, 5.402, 9.61], [3.598, 0.368, 7.662], [8.024, 10.09, 8.406], [1.814, 6.688, 10.932], [6.345, 7.52, 9.957], [4.524, 2.376, 5.973], [1.084, 0.961, 5.741], [5.212, 10.276, 5.657], [9.383, 9.387, 5.853], [10.046, 0.641, 14.378], [6.08, 1.855, 14.218], [3.9, 1.435, 11.066], [1.238, 4.073, 5.839], [2.177, 0.593, 8.451], [4.113, 4.438, 7.63], [8.573, 1.249, 13.855], [6.049, 7.687, 5.642], [3.07, 7.712, 10.685], [2.629, 0.649, 5.26], [4.763, 9.689, 10.085], [7.267, 0.902, 14.809], [6.734, 9.429, 7.643], [9.28, 9.691, 7.458], [1.032, 0.646, 7.329], [7.899, 3.365, 10.08], [1.749, 2.614, 11.956], [0.425, 7.146, 11.553], [10.432, 10.447, 5.16], [4.257, 4.004, 6.072], [9.726, 0.067, 15.874], [9.064, 4.798, 11.929], [1.79, 2.61, 13.578], [4.507, 1.355, 17.272], [0.467, 5.274, 8.471], [5.079, 0.348, 11.17], [8.044, 7.64, 11.958], [0.19, 9.903, 13.627], [6.55, 6.152, 5.956], [5.989, 10.015, 22.814], [8.455, 8.596, 21.472], [3.44, 10.139, 22.928], [9.369, 4.596, 17.783], [9.903, 10.124, 19.022], [6.781, 2.99, 18.683], [0.532, 5.134, 18.783], [0.462, 10.166, 22.97], [10.291, 1.592, 22.618], [4.296, 8.396, 17.136], [0.705, 8.435, 20.905], [9.698, 6.593, 14.3], [10.058, 4.93, 22.485], [9.41, 1.867, 17.968], [7.028, 7.129, 16.128], [4.54, 10.1, 19.063], [7.401, 1.304, 16.39], [0.754, 5.01, 20.868], [3.551, 6.796, 22.855], [8.479, 4.744, 21.301], [5.488, 1.495, 19.007], [1.055, 3.255, 22.764], [8.924, 6.622, 22.945], [7.211, 10.2, 21.244], [8.536, 3.661, 15.267], [5.0, 7.227, 14.578], [5.937, 5.115, 20.831], [0.374, 8.354, 18.694], [6.019, 1.54, 21.009], [5.542, 8.305, 18.796], [4.694, 8.478, 22.366], [2.384, 3.251, 21.238], [3.243, 10.202, 17.428], [3.207, 8.505, 20.952], [2.096, 10.202, 21.321], [3.129, 2.065, 14.235], [4.746, 1.292, 22.618], [8.434, 10.359, 17.615], [6.954, 4.966, 17.193], [10.116, 8.271, 22.522], [0.864, 6.682, 22.826], [5.95, 8.531, 20.767], [3.284, 5.044, 21.011], [6.796, 5.263, 13.734], [6.272, 1.982, 23.626], [5.562, 4.85, 18.787], [0.707, 1.374, 20.922], [9.142, 3.202, 23.326], [7.42, 6.57, 21.428], [8.093, 3.16, 17.15], [8.53, 1.112, 21.897], [1.481, 3.173, 19.219], [4.814, 5.179, 22.52], [5.864, 5.628, 15.404], [10.554, 6.596, 16.97], [4.305, 3.271, 19.156], [6.681, 9.251, 17.392], [3.97, 3.256, 22.689], [1.913, 10.146, 19.242], [7.12, 6.827, 19.201], [4.525, 6.558, 18.832], [6.043, 7.008, 22.802], [3.224, 1.387, 21.097], [2.178, 6.706, 21.257], [5.713, 8.736, 15.617], [9.708, 6.746, 19.331], [6.502, 4.535, 23.306], [4.465, 4.894, 16.799], [0.634, 1.292, 18.795], [1.815, 1.206, 17.191], [8.412, 6.57, 17.661], [7.331, 3.049, 22.387], [1.606, 4.677, 17.08], [10.431, 4.865, 15.474], [9.453, 6.609, 12.534], [7.476, 3.35, 12.979], [5.262, 5.795, 12.167], [0.462, 2.008, 14.266], [1.648, 8.752, 17.048], [2.015, 6.594, 14.763], [1.603, 4.2, 13.982], [8.463, 6.214, 9.842], [3.108, 3.077, 17.214], [1.803, 6.745, 19.096], [7.013, 9.845, 14.652], [5.813, 3.851, 11.706], [9.191, 8.486, 17.33], [4.468, 0.832, 14.088], [2.859, 6.663, 17.021], [4.114, 4.964, 13.992], [10.66, 8.384, 15.311], [7.227, 0.235, 19.29]]}, "run_times": ["melt and quench of 2 cells with the learned potential PET-MAD, 64 runs (164 atoms): 2,820 to 4,438 s each on 4 vCPUs (AMD EPYC, Intel Xeon).", "r²SCAN relaxation in VASP, 128 runs (164 atoms): 998 to 4,667 s each on 16 vCPUs (AMD EPYC, Intel Xeon).", "HSE06 single point in VASP, 4 runs (164 atoms): 1,735 to 1,908 s each on 16 vCPUs (AMD EPYC, Intel Xeon)."]}